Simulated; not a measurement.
{"formula": "Sr2MnGe2O7", "space_group": "P-42_1m", "property": "phonon spectrum", "method": {"name": "harmonic phonons by finite displacements in r²SCAN+U", "program": "The DFT code for the forces and phonopy 4.13 for the interpolation, with our own scripts for the force constants and sums", "known_error": "In our tests of r²SCAN on magnetic insulators, mostly with a U, the highest optical frequency at Γ, without any longitudinal shift, was typically 1% from the measured one and at worst 35% (17 crystals), and the entropy, which lacks the spins' part, up to 22% too low (4)."}, "notes": ["The force constants are from frozen waves at 6 distinct wavevectors, on a superlattice that is at least 10 Å across.", "The LO–TO splitting is from Born charges and ε∞ found by perturbation theory with PBEsol+U, on the crystal as relaxed in PBEsol+U, with a U of 3.9 eV on Mn, so the longitudinal modes and the highest frequency are less sure than the rest.", "The optical frequencies at Γ are without the shift of the longitudinal modes.", "The sums over the modes are given whether or not the crystal survives to each temperature, and leave out anharmonicity, thermal expansion and the spins' part.", "An instability between the calculated wavevectors could be missed, as could a weak one to a uniform strain.", "The Debye temperature is that of a Debye spectrum with the same mean frequency, and can lie far from the usual one, which rests on the sound waves.", "The dispersion's lines are in the reciprocal axes of the conventional cell, and run from Γ up to the wave that doubles the primitive cell. A point with * is interpolated, which is least sure for the lowest branches, and can make a real mode imaginary. At ζ = 0 the longitudinal modes have their shift for that direction.", "The remaining notes are on the crystal's structure and ground state.", "In our tests on oxides of divalent Mn or Ni, the gap in r²SCAN with a U was mostly too narrow, by up to 1.8 eV.", "r²SCAN+U can choose the wrong magnetic order, or give one to a crystal that really has none."], "structure": {"cell": {"a": 8.294, "c": 5.32}, "sites": [["Sr", "4e", 0.1661, 0.6661, 0.4939], ["Mn", "2a", 0, 0, 0], ["Ge", "4e", 0.359, 0.859, 0.0565], ["O", "2c", 0, 0.5, 0.8127], ["O", "4e", 0.3614, 0.8614, 0.7327], ["O", "8f", 0.0806, 0.1843, 0.7835]], "relaxed_in": "r²SCAN+U (U = 1.7 eV on Mn)", "starting_structure": "a calculated one from the Materials Project"}, "values": {"has_imaginary_modes": false, "highest_frequency_cm-1": 865, "optical_frequencies_at_gamma_cm-1": [59, 60, 60, 60, 96, 96, 98, 105, 108, 108, 109, 109, 128, 128, 130, 131, 135, 139, 148, 150, 168, 168, 186, 186, 199, 204, 205, 210, 214, 222, 222, 238, 238, 252, 269, 269, 274, 297, 304, 309, 309, 359, 394, 394, 401, 413, 437, 437, 442, 463, 476, 486, 486, 503, 514, 710, 710, 712, 712, 718, 765, 768, 770, 770, 781, 782, 789, 856, 856], "highest_longitudinal_frequency_at_gamma_cm-1": 865, "frequencies_at_zone_boundary_cm-1": {"X": [32, 32, 54, 54, 62, 62, 86, 86, 89, 89, 97, 97, 113, 113, 123, 123, 129, 129, 133, 133, 144, 144, 173, 173, 182, 182, 195, 195, 195, 195, 210, 210, 214, 214, 240, 240, 255, 255, 270, 270, 310, 310, 330, 330, 392, 392, 401, 401, 424, 424, 446, 446, 474, 474, 483, 483, 510, 510, 711, 711, 716, 716, 765, 765, 767, 767, 780, 780, 787, 787, 861, 861], "A": [45, 45, 62, 62, 74, 74, 84, 84, 86, 86, 100, 100, 100, 100, 108, 108, 121, 121, 135, 135, 143, 143, 163, 163, 173, 173, 176, 176, 196, 196, 206, 206, 212, 212, 241, 241, 266, 266, 283, 283, 314, 314, 315, 315, 373, 373, 377, 377, 432, 432, 441, 441, 470, 470, 493, 493, 528, 528, 710, 710, 721, 721, 755, 755, 763, 763, 791, 791, 800, 800, 850, 850], "R": [51, 51, 68, 68, 80, 80, 81, 81, 83, 83, 94, 94, 98, 98, 108, 108, 114, 114, 134, 134, 142, 142, 162, 162, 174, 174, 186, 186, 195, 195, 199, 199, 216, 216, 247, 247, 260, 260, 290, 290, 307, 307, 322, 322, 359, 359, 386, 386, 428, 428, 443, 443, 472, 472, 491, 491, 530, 530, 710, 710, 721, 721, 744, 744, 769, 769, 786, 786, 807, 807, 850, 850], "M": [51, 51, 58, 58, 68, 68, 71, 71, 79, 79, 103, 103, 103, 103, 119, 119, 130, 130, 146, 146, 152, 152, 166, 166, 175, 175, 189, 189, 199, 199, 204, 204, 220, 220, 239, 239, 249, 249, 286, 286, 311, 311, 317, 317, 391, 391, 409, 409, 431, 431, 431, 431, 480, 480, 482, 482, 510, 510, 711, 711, 716, 716, 765, 765, 766, 766, 781, 781, 787, 787, 860, 860], "Z": [58, 58, 60, 66, 66, 67, 82, 82, 90, 93, 93, 96, 98, 103, 103, 104, 111, 119, 119, 130, 146, 148, 152, 152, 166, 178, 178, 192, 200, 202, 202, 221, 222, 222, 245, 245, 261, 281, 281, 289, 290, 299, 317, 317, 361, 378, 378, 382, 418, 436, 436, 446, 466, 481, 489, 489, 530, 538, 710, 710, 712, 712, 729, 763, 769, 772, 783, 783, 794, 826, 850, 850]}, "dispersion_cm-1": {"(ζ, 0, 0)": {"ζ = 0": [0, 0, 0, 59, 60, 60, 60, 96, 98, 105, 105, 108, 109, 109, 115, 128, 129, 131, 135, 136, 139, 149, 150, 168, 168, 186, 196, 199, 204, 205, 210, 214, 222, 226, 238, 240, 252, 269, 270, 274, 297, 304, 309, 359, 369, 394, 401, 407, 413, 437, 442, 449, 463, 476, 486, 487, 503, 514, 710, 712, 712, 718, 760, 765, 768, 770, 776, 781, 782, 789, 856, 865], "ζ = 1/4*": [21, 30, 46, 46, 56, 62, 77, 89, 94, 95, 100, 105, 107, 112, 119, 126, 129, 134, 135, 137, 138, 152, 159, 162, 177, 185, 194, 197, 204, 206, 208, 210, 215, 223, 237, 244, 250, 263, 264, 276, 305, 308, 316, 346, 381, 395, 400, 405, 417, 433, 444, 448, 466, 478, 484, 486, 505, 513, 710, 711, 713, 717, 762, 765, 767, 768, 778, 781, 784, 788, 858, 864], "ζ = 1/2": [32, 32, 54, 54, 62, 62, 86, 86, 89, 89, 97, 97, 113, 113, 123, 123, 129, 129, 133, 133, 144, 144, 173, 173, 182, 182, 195, 195, 195, 195, 210, 210, 214, 214, 240, 240, 255, 255, 270, 270, 310, 310, 330, 330, 392, 392, 401, 401, 424, 424, 446, 446, 474, 474, 483, 483, 510, 510, 711, 711, 716, 716, 765, 765, 767, 767, 780, 780, 787, 787, 861, 861]}, "(ζ, ζ, 0)": {"ζ = 0": [0, 0, 0, 59, 60, 60, 60, 96, 98, 105, 105, 108, 109, 109, 115, 128, 129, 131, 135, 136, 139, 149, 150, 168, 168, 186, 196, 199, 204, 205, 210, 214, 222, 226, 238, 240, 252, 269, 270, 274, 297, 304, 309, 359, 369, 394, 401, 407, 413, 437, 442, 449, 463, 476, 486, 487, 503, 514, 710, 712, 712, 718, 760, 765, 768, 770, 776, 781, 782, 789, 856, 865], "ζ = 1/4*": [29, 35, 40, 62, 63, 73, 76, 81, 84, 95, 99, 103, 104, 115, 117, 121, 122, 127, 139, 140, 142, 152, 164, 169, 177, 187, 189, 193, 195, 205, 210, 215, 215, 220, 240, 240, 251, 254, 268, 281, 309, 310, 314, 337, 385, 398, 400, 407, 418, 435, 438, 443, 469, 481, 484, 484, 507, 512, 710, 711, 714, 718, 762, 766, 767, 767, 779, 781, 785, 788, 858, 862], "ζ = 1/2": [51, 51, 58, 58, 68, 68, 71, 71, 79, 79, 103, 103, 103, 103, 119, 119, 130, 130, 146, 146, 152, 152, 166, 166, 175, 175, 189, 189, 199, 199, 204, 204, 220, 220, 239, 239, 249, 249, 286, 286, 311, 311, 317, 317, 391, 391, 409, 409, 431, 431, 431, 431, 480, 480, 482, 482, 510, 510, 711, 711, 716, 716, 765, 765, 766, 766, 781, 781, 787, 787, 860, 860]}, "(0, 0, ζ)": {"ζ = 0": [0, 0, 0, 59, 60, 60, 60, 96, 96, 98, 105, 108, 108, 109, 109, 128, 128, 129, 131, 139, 148, 149, 153, 168, 168, 186, 186, 204, 205, 210, 213, 222, 222, 231, 238, 238, 252, 269, 269, 276, 297, 304, 309, 309, 359, 394, 394, 403, 413, 437, 437, 442, 463, 483, 486, 486, 514, 546, 710, 710, 712, 712, 718, 768, 768, 770, 770, 782, 789, 825, 856, 856], "ζ = 1/4*": [36, 36, 52, 66, 67, 67, 81, 92, 92, 98, 99, 99, 104, 107, 107, 117, 121, 124, 124, 129, 134, 150, 155, 155, 166, 184, 184, 186, 203, 211, 217, 221, 221, 222, 242, 242, 261, 275, 275, 280, 297, 298, 313, 313, 359, 386, 386, 392, 416, 436, 436, 444, 464, 482, 488, 488, 522, 543, 710, 710, 712, 712, 723, 768, 772, 773, 777, 777, 790, 825, 853, 853], "ζ = 1/2": [58, 58, 60, 66, 66, 67, 82, 82, 90, 93, 93, 96, 98, 103, 103, 104, 111, 119, 119, 130, 146, 148, 152, 152, 166, 178, 178, 192, 200, 202, 202, 221, 222, 222, 245, 245, 261, 281, 281, 289, 290, 299, 317, 317, 361, 378, 378, 382, 418, 436, 436, 446, 466, 481, 489, 489, 530, 538, 710, 710, 712, 712, 729, 763, 769, 772, 783, 783, 794, 826, 850, 850]}}, "density_of_states": {"bin_width_cm-1": 50, "percent_of_modes": [2, 14, 14, 10, 10, 6, 5, 5, 6, 6, 3, 0, 0, 0, 6, 9, 1, 3]}, "mean_frequency_cm-1": 337, "mean_frequency_by_element_cm-1": {"Sr": 119, "Mn": 208, "Ge": 294, "O": 430}, "debye_temperature_of_the_mean_frequency_K": 646, "widest_gap_cm-1": 164, "branch_groups": [{"branches": 52, "range_cm-1": [0, 449], "kinetic_energy_percent": {"O": 48, "Sr": 23, "Ge": 18, "Mn": 11}}, {"branches": 4, "range_cm-1": [463, 493], "kinetic_energy_percent": {"O": 79, "Ge": 15}}, {"branches": 2, "range_cm-1": [503, 546], "kinetic_energy_percent": {"O": 83, "Ge": 14}}, {"branches": 12, "range_cm-1": [710, 826], "kinetic_energy_percent": {"O": 85, "Ge": 14}}, {"branches": 2, "range_cm-1": [850, 865], "kinetic_energy_percent": {"O": 95}}], "zero_point_energy_meV_per_atom": 62.6, "vibrational_free_energy_meV_per_atom": {"50 K": 62, "100 K": 60, "200 K": 47, "298 K": 26, "600 K": -75, "1000 K": -263}, "vibrational_entropy_J_per_K_mol_atoms": {"50 K": 2.6, "100 K": 7.7, "200 K": 16.8, "298 K": 23.9, "600 K": 38.9, "1000 K": 51.1}, "isochoric_heat_capacity_J_per_K_mol_atoms": {"50 K": 4.8, "100 K": 10.1, "200 K": 16.1, "298 K": 19.4, "600 K": 23.1, "1000 K": 24.2}, "isochoric_specific_heat_at_298_K_J_per_g_K": 0.477, "mean_on_site_force_constant_N_per_m": {"Sr": 92, "Mn": 194, "Ge": 601, "O": 232}, "rms_displacement_along_one_axis_at_298_K_Å": {"Sr": 0.109, "Mn": 0.097, "Ge": 0.085, "O": 0.125}, "rms_displacement_along_one_axis_at_0_K_Å": {"Sr": 0.045, "Mn": 0.046, "Ge": 0.038, "O": 0.065}, "rms_displacement_by_axis_at_298_K_Å": {"Sr": {"c": 0.1, "perpendicular to c": 0.114}, "Mn": {"c": 0.107, "perpendicular to c": 0.091}, "Ge": {"c": 0.077, "perpendicular to c": 0.088}, "O": {"c": 0.099, "perpendicular to c": 0.136}}}, "ground_state": {"method": "r²SCAN+U", "program": "dft", "energy_above_hull_meV_per_atom": 0, "magnetic_order": "antiferromagnetic"}, "notes_on_the_results": {"notes": ["The zone's boundary is listed only where a wave doubles the cell. The softest mode there has 40% of its kinetic energy on Sr, 37% on O and 17% on Ge. O moves furthest.", "The forces are those of its calculated antiferromagnetic order at 0 K."]}, "run_times": {"this_property": ["r²SCAN+U single point, 93 runs (spin-polarised): from 25 s (24 atoms, 64 k-points) to 2.4 min (48 atoms, 32 k-points) on 16 vCPUs (AMD EPYC), summing to 1.8 h.", "PBEsol+U single point (24 atoms, 24 k-points, spin-polarised): 33 s on 4 vCPUs (Intel Xeon Platinum 8488C).", "PBEsol+U single point (24 atoms, 175 k-points, spin-polarised): 17 s on 16 vCPUs (AMD EPYC).", "PBEsol+U relaxation (24 atoms, 24 k-points, spin-polarised, 6 steps): 27 s on 4 vCPUs (AMD EPYC 9R45).", "PBEsol+U single point with band energies (24 atoms, 175 k-points, bands at 43 k-points, spin-polarised): 25 s on 16 vCPUs (AMD EPYC).", "PBEsol+U single point with band energies (24 atoms, 175 k-points, bands at 6 k-points, spin-polarised): 93 s on 4 vCPUs (Intel Xeon 6975P-C).", "PBEsol+U DFPT permittivity and Born charges with their ground state (24 atoms, 54 k-points, 96-point k-mesh for the field's response in a reduced basis, spin-polarised): 4.5 min on 16 vCPUs (AMD EPYC).", "phonopy, phonon spectrum and thermal properties from given force constants (24 atoms): 3 s on 4 vCPUs (AMD EPYC).", "phonopy, phonon density of states from given force constants (24 atoms): 2 s on 4 vCPUs (AMD EPYC).", "phonopy, phonon dispersion from given force constants (24 atoms): 2 s on 4 vCPUs (AMD EPYC).", "Together these used 31 vCPU-hours."]}}